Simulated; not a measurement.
{"formula": "ScAu2", "space_group": "I4/mmm", "property": "phonon-limited electrical resistivity", "method": {"name": "Harmonic phonons and their coupling to the electrons by linear response in PBEsol, with spin–orbit coupling, and then the Boltzmann equation, whose result our own script scales to the converged plasma energy", "program": "dft", "known_error": "In our tests on 16 heavy metals it gave 0.6 to 1.3 times the measured resistivities, and typically 0.85 times."}, "notes": ["The mesh of phonons stands for a supercell 13 Å wide. The electrons' smearing of 0.4 eV, with which the phonons were calculated, can hide a weak charge-density wave. For the sums over the Fermi surface, the phonons and their coupling were interpolated onto a much denser mesh.", "The resistivity that is given without an axis is the inverse of the conductivity's mean over directions, the mean free path is a mean too, and the plasma energy a root mean square.", "In our tests on 19 superconductors, which were without spin–orbit coupling, λ in PBEsol missed the value inferred from experiment by a factor of 1.4 on average.", "It's in PBEsol since the DFT code's linear response in r²SCAN doesn't take spin–orbit coupling."], "caution": "Some of these results are doubtful; see the notes after them.", "structure": {"cell": {"a": 3.542, "c": 8.757}, "sites": [["Sc", "2a", 0, 0, 0], ["Au", "4e", 0, 0, 0.3368]], "relaxed_in": "r²SCAN", "starting_structure": "a calculated one from the Materials Project"}, "values": {"resistivity_300K_microohm_cm": 11, "resistivity_by_axis_300K_microohm_cm": {"a": 10, "c": 15}, "resistivity_rise_300K_percent_per_K": 0.35, "resistivity_77K_microohm_cm": 2.2, "resistivity_of_8nm_wire_along_best_of_three_axes_300K_microohm_cm": 23, "current_weighted_mean_free_path_300K_nm": 15, "drude_lifetime_300K_fs": 22, "electronic_thermal_conductivity_by_wiedemann_franz_300K_W_per_m_K": 64, "plasma_energy_eV": 4.4, "plasma_energy_by_axis_eV": {"a": 4.7, "c": 3.7}, "root_mean_square_fermi_speed_1e6_m_per_s": 0.62, "states_of_both_spins_at_fermi_level_per_eV_per_atom": 0.35, "electron_phonon_coupling_lambda": 0.18, "transport_electron_phonon_coupling": 0.19, "phonon_energy_below_which_half_of_the_transport_coupling_lies_meV": 11, "phonon_energy_below_which_half_of_the_resistivity_at_77K_lies_meV": 9.5}, "ground_state": {"method": "r²SCAN", "program": "dft", "energy_above_hull_meV_per_atom": 0, "magnetic_order": "none"}, "notes_on_the_results": {"notes": ["The values aren't for the structure given, but for the one to which it relaxes again in PBEsol without spin–orbit coupling, where its volume is 2.6% smaller.", "In μΩ cm, the resistivity is 1207 times the transport coupling, λ_tr, over the square of the plasma energy in eV, times 0.97 for how fully 300 K excites the phonons, and times 0.98 for the rest: the current favours the states that scatter least, and the bands change within kT of the Fermi level. The rise with temperature and the value at 77 K are by Ziman's formula, which at 77 K lay 10 to 80% above the full Boltzmann equation in our tests.", "The wire is a square one along a, the best of three directions at right angles, whose walls scatter every electron diffusely. Wires in other directions may differ: in our two tests on cubic metals, they gave up to 7% more in NiAl, and about twice as much in ReO₃.", "The mean free path isn't scaled to the converged plasma energy, and its convergence with the mesh for the Fermi surface wasn't checked. With an eighth of the points on the mesh for the Fermi surface, the resistivity comes out 3% lower, and changes by up to 3% along single directions, and the wire's differs by 1%. The full mesh's density of states is within 3% of the converged one. The phonons' own mesh wasn't refined. At q = (0.5, 0, 0.5) in the reciprocal axes of the cell that is given, where a distortion would double the primitive cell, the phonons are merely interpolated, so an instability there could be missed."]}, "run_times": {"this_property": ["PBEsol single point (3 atoms, 200 k-points): 4 s on 4 vCPUs (Intel Xeon Platinum 8488C).", "PBEsol relaxation, 2 runs (3 atoms, 6 steps): 6 s (864 k-points) and 27 s (4,000 k-points) on 4 vCPUs (Intel Xeon Platinum 8488C).", "PBEsol+SOC DFPT electron–phonon coupling with its ground state, Boltzmann resistivity and Eliashberg equations (3 atoms, 864 k-points, 32-point q-mesh, 16,384-point fine k- and q-mesh): 43 min on 60 vCPUs (AMD EPYC).", "Together these used 43 vCPU-hours."]}}